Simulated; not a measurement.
{"formula": "Y4TiIr5", "space_group": "P4/mmm", "property": "optical response and colour of a metal", "method": {"name": "r²SCAN", "program": "dft", "known_error": "In our tests on 21 metals, its reflectance near 633 nm missed the measured one by 4 percentage points in the median, but by 19 to 28 in copper, TiN and AuAl₂, and in an earlier test by 38 in VN."}, "notes": ["The spectrum is that of independent particles, without local fields or spin–orbit coupling. The free electrons' damping isn't calculated, but taken as 0.1 eV. The transitions between bands are smeared by 0.1 eV, and their lifetimes, which would smooth peaks and dips, are left out.", "A reflectance is a flat surface's at normal incidence, and the colour is that of its mirror reflection in daylight. They and ε are means over polarisations. The film is free-standing and has that mean ε, and the sunlight is AM1.5G. The sphere is far smaller than the wavelength, and a value for a range is a mean over photon energy. The dip is the lowest clear local minimum from 390 to 750 nm, and its place is only rough.", "The lowest plasmon is taken as the first energy at which ε₁ rises through zero with an ε₂ under 2, or under 5 if that zero is sharp. The strongest peak of energy loss can lie far higher. Over 8 eV ε₁ often grazes zero, so the plasmon can be many eV wide, and another zero could have counted. Its energy hasn't been tested against measurement."], "structure": {"cell": {"a": 3.253, "c": 17.808}, "sites": [["Y", "2g", 0, 0, 0.193], ["Y", "2g", 0, 0, 0.3976], ["Ti", "1a", 0, 0, 0], ["Ir", "1d", 0.5, 0.5, 0.5], ["Ir", "2h", 0.5, 0.5, 0.0803], ["Ir", "2h", 0.5, 0.5, 0.2936]], "relaxed_in": "r²SCAN", "starting_structure": "a guess, made by putting other elements into a known structure and scaling its cell"}, "values": {"unscreened_plasma_energy_of_free_electrons_eV": 3.7, "least_unscreened_plasma_energy_over_polarisations_eV": 3.09, "polarisation_of_plasmon_and_onset": "across c", "lowest_plasmon_eV": 11.76, "interband_onset_eV": null, "reflectance_percent": {"450 nm": 41, "550 nm": 48, "633 nm": 56, "650 nm": 57}, "permittivity_at_633_nm": {"ε1": -4.3, "ε2": 15}, "dip_in_reflectance": {"wavelength_nm": 420, "reflectance_percent": 41}, "interband_ε2": {"0.5 eV": 94, "0.75 eV": 81, "1 eV": 53, "1.25 eV": 34, "1.5 eV": 23, "2 eV": 14, "3 eV": 12, "5 eV": 11}, "plasmonic_quality_−ε1/ε2_at_633_nm": 0.28, "colour_CIELAB": {"L*": 75, "a*": 4, "b*": 8, "C*": 9}, "sunlight_absorbed_by_an_opaque_piece_percent": 39, "daylight_through_a_10_nm_film_percent": 32, "width_of_hyperbolic_range_eV": 0.0, "absorption_of_a_small_sphere_in_water_um2_per_um3": {"400 to 700 nm": 18, "700 to 1350 nm": 4.6}, "mean_interband_ε2_from_800_to_2500_nm": 57}, "ground_state": {"method": "r²SCAN", "program": "dft", "energy_above_hull_meV_per_atom": 90, "magnetic_order": "none"}, "notes_on_the_results": {"notes": ["The free electrons' plasma energy is 3.70 eV (4.0 across c and 3.1 along c). The plasmon is given for light polarised across c, where the crystal conducts best. That polarisation's ε₁ first rises through zero at 2.34 eV, but with an ε₂ of 14 that is too damped to count as a plasmon. The lowest zero that is sharp, or has little loss, is the plasmon at 11.76 eV.", "Up to 8 eV, the mean ε₂ of the transitions between bands has a local peak of 15 at 4.0 eV. For light polarised across c, the ε₂ of the transitions between bands is already over 1 at 0.3 eV, the lowest energy that is looked at, so no onset is given. A clear window, in which it stays under 1 just above the plasmon, is looked for only where the plasmon lies under 5 eV.", "At 633 nm, depending on the polarisation, it reflects 55% across c and 57% along c, a contrast of 2 points.", "The absorption of a small sphere of it in water has no strong, clear peak between 0.5 and 5 eV, but rises to 49 μm² per μm³ by 5 eV. The sphere's plasmon needs ε₁ near −3.5 and a small ε₂.", "From 4.05 eV to 4.73 eV, ε₁ is negative for one polarisation and positive for another, and that is the widest of several such stretches. But to count as hyperbolic it has to be larger in size than ε₂ in both, and no such range is 0.05 eV wide. Within that stretch it comes nearest at 4.19 eV, where ε is −2.1 + 15i across c and 1.9 + 13i along c."]}, "run_times": {"this_property": ["r²SCAN single point with independent-particle optics (10 atoms, 507 k-points, 176 bands, k·p interpolation between the k-points): 2.2 min on 4 vCPUs (AMD EPYC)."]}}